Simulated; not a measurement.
{"formula": "Cu3Se2Cl2", "space_group": "P2/m", "property": "electric field gradients and quadrupole couplings", "method": {"name": "r²SCAN", "program": "dft", "known_error": "In our tests on 74 crystals, none a known magnet or with a U, 83 quadrupole couplings lay typically 10% from the measured ones, but small ones can be far off, and in four salts with nearly degenerate d orbitals Fe's Mössbauer splittings were mostly 1.6 to 3 times too large."}, "notes": ["The gradients are for atoms at rest. Vzz is the tensor's principal value of largest size. A coupling is the size of eQVzz/h, for the isotope's tabulated quadrupole moment Q (Stone, IAEA, INDC(NDS)-0833, 2021). A site's number counts its element's sites in the structure's order.", "The gradients are those of the magnetic state, whose order, uneven filling of the orbitals or slight distortion can give a site a gradient or an asymmetry that the structure's symmetry forbids. Where it makes a site's atoms differ, the largest is given. An NQR line leaves out the hyperfine field of that order, which would split it.", "The remaining notes are on the crystal's structure and ground state.", "r²SCAN binds monovalent Cu in halides too weakly against divalent Cu and the metal, by 0.3 to 0.5 eV for each Cu atom in our tests against measurement. So it makes the real CuCl, CuBr and CuI unstable, and halides with less Cu too stable."], "caution": "Some of these results are doubtful; see the notes after them.", "structure": {"cell": {"a": 6.032, "b": 3.833, "c": 6.525, "beta": 111.77}, "sites": [["Cu", "1a", 0, 0, 0], ["Cu", "2n", 0.3612, 0.5, 0.6617], ["Se", "2m", 0.3133, 0, 0.848], ["Cl", "2n", 0.2145, 0.5, 0.2835]], "relaxed_in": "r²SCAN", "starting_structure": "a calculated one from the Alexandria database"}, "values": {"sites": {"Cu1": {"Vzz_1e21_V_per_m2": 0.71, "asymmetry": 0.3, "Vzz_axis": "towards a neighbouring Se", "isotope": "63Cu", "quadrupole_coupling_size_MHz": 3.8, "highest_NQR_line_MHz": 1.93}, "Cu2": {"Vzz_1e21_V_per_m2": -1.55, "asymmetry": 0.33, "Vzz_axis": "towards a neighbouring Cl", "isotope": "63Cu", "quadrupole_coupling_size_MHz": 8.26, "highest_NQR_line_MHz": 4.2}, "Se": {"Vzz_1e21_V_per_m2": 41.7, "asymmetry": 0.22}, "Cl": {"Vzz_1e21_V_per_m2": 6.33, "asymmetry": 0.17, "isotope": "35Cl", "quadrupole_coupling_size_MHz": 12.5, "highest_NQR_line_MHz": 6.28}}}, "ground_state": {"method": "r²SCAN", "program": "dft", "energy_above_hull_meV_per_atom": 29, "magnetic_order": "ferromagnetic", "kind_of_order_is_decided_in_this_method": false}, "notes_on_the_results": {"notes": ["At Cu1, a coarser mesh of k-points changes the gradient by 6%.", "By Löwdin's projections, Cu1's d orbitals hold 9.74 electrons, and dxy + dx²−y² − (dxz + dyz)/2 − dz² is +0.17, with z along the axis of Vzz; Cu2's d orbitals hold 9.75 electrons, and dxy + dx²−y² − (dxz + dyz)/2 − dz² is −0.01, with z along the axis of Vzz. These counts move charge from anions to cations, so they compare only between sites with like neighbours, and to about 0.03 electron. A positive imbalance makes Vzz more positive, but uneven p orbitals, which aren't counted, often outweigh it.", "At Se and Cl, a coarser mesh of k-points may change the gradient by up to a quarter, or by 0.04 × 10²¹ V/m² where it is small.", "The remaining notes are on the crystal's structure and ground state.", "The crystal's relaxation began in space group P-1 with 7 atoms in the primitive cell, and ended within 0.03 Å of the higher symmetry of space group P2/m.", "The magnetic order is undecided, since the lowest states are too close to rank with confidence. DFT often gives a metal weak moments that the real one lacks, so this one's may not be real."]}, "run_times": {"this_property": ["r²SCAN single point with electric field gradients, 2 runs (7 atoms, spin-polarised): 3.4 min (1,296 k-points) and 3.4 min (2,860 k-points) on 16 vCPUs.", "r²SCAN single point (7 atoms, 616 k-points, spin-polarised): 39 s on 16 vCPUs (AMD EPYC).", "Together these used 2.0 vCPU-hours."]}}